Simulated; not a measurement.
{"formula": "Ba2Mg2Zn15", "space_group": "R-3m", "property": "plasma frequency and Fermi velocity", "method": {"name": "r²SCAN", "program": "The DFT code and BoltzTraP2 26.3.1", "known_error": "In our tests on 28 metals, its plasma frequencies missed the measured ones by 13% in the median and were mostly too high, most of all in the magnets Fe and FeSn, at 1.7 and 2.6 times the measured."}, "notes": ["BoltzTraP2 interpolated the bands from 10066 irreducible k-points. The sums over the Fermi surface are at 300 K, without spin–orbit coupling. The plasma frequency is Drude's, unscreened. All electrons are taken to have one mean free path λ, which isn't calculated. Correlations that make electrons heavier are left out."], "structure": {"cell": {"a": 9.346, "c": 13.672}, "sites": [["Ba", "6c", 0, 0, 0.345], ["Mg", "6c", 0, 0, 0.1032], ["Zn", "9d", 0.5, 0, 0.5], ["Zn", "18f", 0.2823, 0, 0], ["Zn", "18h", 0.167, 0.833, 0.4903]], "relaxed_in": "r²SCAN", "starting_structure": "a calculated one from the Alexandria database"}, "values": {"plasma_frequency_eV": 3.71, "rms_fermi_velocity_1e5_m_per_s": 4.96, "resistivity_times_mean_free_path_1e-16_ohm_m2": 19.5, "lowest_plasma_frequency_eV": 3.71, "highest_plasma_frequency_eV": 3.72, "resistivity_times_mean_free_path_along_best_axis_1e-16_ohm_m2": 19.2, "resistivity_times_mean_free_path_along_worst_axis_1e-16_ohm_m2": 20.4}, "ground_state": {"method": "r²SCAN", "program": "dft", "energy_above_hull_meV_per_atom": 68, "magnetic_order": "none"}, "notes_on_the_results": {"notes": ["The plasma frequency is 3.71 eV in the ab plane and 3.72 along c, with a root mean square of 3.71. On their own k-mesh, these sums have 0.39 states per eV and atom at the Fermi level.", "The resistivity times λ is 19.2 × 10⁻¹⁶ Ω m² in the ab plane and 20.4 along c, with a harmonic mean of 19.5."]}, "run_times": {"this_property": ["r²SCAN single point with band energies, 19 runs (19 atoms, 175 k-points): from 11 s (bands at 31 k-points) to 5.2 min (bands at 1,678 k-points) on 16 vCPUs (Intel Xeon), summing to 37 min.", "BoltzTraP2, band interpolation and Boltzmann transport, 5 runs (19 atoms, 8 bands): from 3 s (31 irreducible k-points) to 10 s (1,243 irreducible k-points) on 4 vCPUs (AMD EPYC), summing to 26 s.", "BoltzTraP2, band interpolation and Boltzmann transport, 2 runs (19 atoms, 8 bands): 44 s (3,560 irreducible k-points) and 8.3 min (10,066 irreducible k-points) on 32 vCPUs.", "Together these used 15 vCPU-hours."]}}